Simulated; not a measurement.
{"formula": "InV2Cl6", "space_group": "P-31m", "property": "electric field gradients and quadrupole couplings", "method": {"name": "r²SCAN+U+rVV10 (U = 1 eV on V)", "program": "dft", "known_error": "In our tests on 74 crystals, none a known magnet or with a U, 83 quadrupole couplings lay typically 10% from the measured ones, but small ones can be far off, and in four salts with nearly degenerate d orbitals Fe's Mössbauer splittings were mostly 1.6 to 3 times too large."}, "notes": ["The gradients are for atoms at rest. Vzz is the tensor's principal value of largest size. A coupling is the size of eQVzz/h, for the isotope's tabulated quadrupole moment Q (Stone, IAEA, INDC(NDS)-0833, 2021).", "Spin–orbit coupling is left out, which can move the gradients at and beside In. In our tests it moved some heavy elements' by next to nothing, and Bi's in Bi₂Se₃ by over half.", "The gradients are those of the magnetic state, whose order, uneven filling of the orbitals or slight distortion can give a site a gradient or an asymmetry that the structure's symmetry forbids. Where it makes a site's atoms differ, the largest is given. An NQR line leaves out the hyperfine field of that order, which would split it.", "The remaining notes are on the crystal's structure and ground state.", "r²SCAN+U+rVV10 can choose the wrong magnetic order, or give one to a crystal that really has none."], "caution": "Some of these results are doubtful; see the notes after them.", "values": {"sites": {"In": {"Vzz_1e21_V_per_m2": -0.46, "asymmetry": 0.0, "isotope": "115In", "quadrupole_coupling_size_MHz": 8.54, "highest_NQR_line_MHz": 1.42}, "V": {"Vzz_1e21_V_per_m2": -0.03}, "Cl": {"Vzz_1e21_V_per_m2": -9.01, "asymmetry": 0.54, "Vzz_axis": "at 79° to its shortest bond (to V)", "isotope": "35Cl", "quadrupole_coupling_size_MHz": 17.8, "highest_NQR_line_MHz": 9.31}}}, "structure": {"cell": {"a": 6.381, "c": 5.977}, "sites": [["In", "1a", 0, 0, 0], ["V", "2d", "1/3", "2/3", 0.5], ["Cl", "6k", 0.3654, 0, 0.2658]], "relaxed_in": "r²SCAN+U+rVV10 (U = 1 eV on V)", "starting_structure": "a calculated one from the Alexandria database"}, "ground_state": {"method": "r²SCAN+U+rVV10", "program": "dft", "energy_above_hull_meV_per_atom": 81, "magnetic_order": "ferromagnetic"}, "notes_on_the_results": {"notes": ["By Löwdin's projections, Cl's p orbital along the axis of Vzz holds 1.93 electrons, and the two across it 1.78 each on average. These counts move charge from anions to cations, so they compare only between sites with like neighbours, and to about 0.03 electron. In our tests an imbalance of under 0.2 electron followed the gradient poorly.", "At In and V, a coarser mesh of k-points may change the gradient by up to a quarter, or by 0.04 × 10²¹ V/m² where it is small.", "At V the asymmetry comes out as 0.03, and 51V's coupling and highest NQR line as 0.04 and 0.009 MHz. Only Vzz is given as a value, and it shows only that the gradient is near zero, since in a metal so small a one may be mostly the k-mesh's noise.", "The remaining notes are on the crystal's structure and ground state.", "The electrons with a U may settle in several states, and this is the lowest that a search found in this cell.", "The crystal comes out as a metal with its U, which suits insulators: a U favours moments, and an order of charges or orbitals that would open a gap can be missed."]}, "run_times": {"this_property": ["r²SCAN+U+rVV10 single point with electric field gradients, 2 runs (9 atoms, spin-polarised): 80 s (900 k-points) and 1.9 min (1,890 k-points) on 16 vCPUs (Intel Xeon).", "r²SCAN+U+rVV10 single point (9 atoms, 448 k-points, spin-polarised): 33 s on 16 vCPUs (Intel Xeon).", "Together these used 60 vCPU-minutes."]}}